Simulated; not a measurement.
{"formula": "WIr3", "space_group": "P6_3/mmc", "property": "surface energy and work function", "of": {"face": "(1 0 -1 1)", "termination": "2 Ir, with WIr at 1.08 Å beneath it as cut"}, "method": {"name": "r²SCAN on a slab", "program": "dft", "known_error": "In our r²SCAN tests, work functions were 0.2 eV too low on average and up to 0.7 (37 faces of 16 crystals), and five elements' mean surface energies within 21% of measurement; compounds' are untested."}, "notes": ["The surface stress is rough: in our test on one face of a metal, it went from 0.8 to 1.9 N/m with the mesh and the thickness.", "The cut breaks 28.0 Ir–Ir (2.71 to 2.76 Å) and 28.0 W–Ir (2.72 to 2.75 Å) bonds per nm², for the two new faces together.", "The slab is bare and stoichiometric. A learned potential (PET-OMat) chose its cut and starting positions, from which r²SCAN relaxed it. A reconstruction may have been missed, and no other thickness was tried.", "The values leave out spin–orbit coupling."], "structure": {"cell": {"a": 5.507, "c": 4.399}, "sites": [["W", "2c", "1/3", "2/3", 0.25], ["Ir", "6h", 0.8336, 0.6672, 0.25]], "relaxed_in": "r²SCAN", "starting_structure": "a measured one from the Crystallography Open Database", "slab": {"atoms": 32, "thickness_A": 12.9, "surface_cell": {"a": 5.51, "b": 7.05, "gamma": 67.0}}}, "values": {"surface_energy_J_per_m2": 3.45, "work_function_eV": 4.89, "tensile_surface_stress_averaged_over_directions_N_per_m": 4.7, "outer_atoms_move_out_from_slab_middle_A": {"Ir": -0.14}}, "ground_state": {"method": "r²SCAN", "program": "dft", "energy_above_hull_meV_per_atom": 0, "magnetic_order": "none"}, "notes_on_the_results": {"notes": ["Another cut of this face gives 3.35 J/m²."]}, "run_times": {"this_property": ["The learned potential PET-OMat, first guess at the structure, which DFT may not use (8 atoms): 9 s on 4 vCPUs (AMD EPYC).", "The learned potential PET-OMat, screening and relaxations of candidate slabs, 3 runs (at most 112 atoms): from 29 s (1 face) to 76 s (12 faces) on 16 vCPUs, summing to 2.4 min.", "r²SCAN relaxation in a fixed cell, 4 runs (cell with vacuum): from 25 s (24 atoms, 49 k-points, 4 steps) to 4.4 min (32 atoms, 49 k-points, 5 steps) on 16 vCPUs, summing to 10 min.", "r²SCAN single point, 4 runs (cell with vacuum): from 26 s (24 atoms, 100 k-points) to 56 s (24 atoms, 130 k-points) on 16 vCPUs, summing to 2.9 min.", "r²SCAN single point, 3 runs (8 atoms): from 12 s (1,500 k-points) to 72 s (2,100 k-points) on 4 vCPUs (Intel Xeon), summing to 2.4 min.", "Together these used 4.3 vCPU-hours.", "These runs were for 4 cuts of its faces together."]}}